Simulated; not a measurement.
{"material": "amorphous Y₀.₉Ti₀.₁O₁.₅₅ on GaN", "family": "amorphous insulators on GaN and silicon carbide", "design": {"channel": "GaN", "host": "Y", "guest": "Ti", "share": 0.1, "nitrogen": 0}, "what": "one cell of amorphous Y₀.₉Ti₀.₁O₁.₅₅", "formula": "Ti4Y36O62", "method": "Quenched from the melt with the learned potential PET-MAD, which also gave the vibrations, and relaxed with its cell in r²SCAN (our DFT code). The gap with vibrations is from one snapshot, so its difference from the gap at rest is noisy. A gap is at Γ. It passes over one filled level for every 20 anions, and up to as many empty ones that are spread over fewer than ten atoms. The optical permittivity is from r²SCAN in VASP.", "check_against_measurements": {"summary": "Barriers for holes were compared with 18 photoemission values from three groups, mostly of simple oxides on GaN. A change of insulator within one group's values was 0.63 eV off, against 1.03 eV for predicting no change, but among the metal oxides alone it was hardly better than predicting no change. Barriers for electrons failed the same check (1.6 eV off, no better than no change), and oxynitrides, the interface's own dipole and the other properties are unchecked.", "properties": {"barrier for holes": {"bar": "missed, with an error in a change of 0.63 eV, where 0.5 was allowed and predicting no change gives 1.03", "least_change_taken_as_resolved": "0.65 eV"}}, "failed": {"barrier for electrons": "an error in a change of 1.63 eV, against a bar of 0.50 and 1.60 for predicting no change"}}, "known_limit": "Against 12 measured cases on GaN and SiC, ten of this method's conduction edges were within about 0.8 eV, as often high as low. MgO's was about 3 eV too low, and that of an oxide of Al and Ti 1.5 eV too high. So a change in the barrier for electrons between insulators was no better than predicting none.", "caveats": ["By our own rule, a cell is partly crystallised if its cations' strongest Bragg peak is over half a perfect crystal's. Glassy ones have 0.15 to 0.4 of it, and some lie between.", "The hybrid's gaps of these glasses can miss those of real films by about 2 eV either way. Silica's is 9.9 eV against a measured 8.9 (Afanas'ev and Stesmans, 2000), and MgO's barriers on GaN are 2.3 eV for holes and 0.1 for electrons, against a measured 1.2 and 2.8 (Supardan and colleagues, 2019)."], "quench_ps": 13.8, "partly_crystallised": false, "density_g_cm3": 4.918, "optical_permittivity_zz": 3.919, "gap_ev": {"r2scan": 4.275, "hse06": 5.327, "dielectric_dependent_pbe0": 6.132, "dielectric_dependent_pbe0_with_vibrations": 5.908}, "cations": {"Ti": {"anions_around": 5.0, "median_bond_angstrom": 1.889}, "Y": {"anions_around": 6.222, "median_bond_angstrom": 2.289}}, "largest_force_left_ev_angstrom": 0.023, "structure_from_learned_potential": {"lattice_angstrom": [[11.415, 0.0, 0.0], [0.0, 11.415, 0.0], [0.0, 0.0, 11.415]], "sites_fractional": [["Ti", 0.0597, 0.1199, 0.0559], ["O", 0.9626, 0.2823, 0.0406], ["Y", 0.0486, 0.4433, 0.1511], ["Y", 0.5642, 0.785, 0.0289], ["Y", 0.9748, 0.1539, 0.6404], ["O", 0.6737, 0.0826, 0.1687], ["O", 0.0883, 0.8022, 0.6277], ["Y", 0.3644, 0.5004, 0.8264], ["O", 0.9376, 0.3559, 0.2781], ["O", 0.4651, 0.9037, 0.3318], ["O", 0.9004, 0.0423, 0.791], ["Y", 0.0619, 0.2219, 0.3506], ["O", 0.0514, 0.0659, 0.4743], ["O", 0.1054, 0.9936, 0.9586], ["O", 0.6704, 0.829, 0.1885], ["Y", 0.5057, 0.9921, 0.5093], ["Y", 0.5479, 0.1019, 0.0267], ["Y", 0.9238, 0.9067, 0.926], ["Ti", 0.9063, 0.6317, 0.9303], ["Y", 0.1244, 0.7528, 0.2642], ["O", 0.2644, 0.6658, 0.7828], ["Y", 0.0831, 0.3751, 0.8785], ["O", 0.1219, 0.0955, 0.197], ["O", 0.7235, 0.583, 0.6005], ["Y", 0.2545, 0.4694, 0.3672], ["O", 0.1378, 0.3456, 0.4794], ["O", 0.593, 0.1029, 0.6373], ["O", 0.886, 0.3288, 0.538], ["Y", 0.7209, 0.2137, 0.4989], ["Y", 0.6889, 0.7289, 0.4666], ["O", 0.8233, 0.0604, 0.5701], ["Y", 0.6062, 0.4972, 0.2876], ["Y", 0.1525, 0.5924, 0.6536], ["Y", 0.5425, 0.4636, 0.5783], ["O", 0.6966, 0.9167, 0.3916], ["Y", 0.3193, 0.3011, 0.082], ["O", 0.2967, 0.6407, 0.2684], ["Y", 0.3171, 0.9737, 0.2152], ["Y", 0.8414, 0.4428, 0.6946], ["O", 0.3666, 0.8643, 0.573], ["Y", 0.8897, 0.9698, 0.3974], ["O", 0.6147, 0.3588, 0.4202], ["O", 0.6655, 0.2764, 0.9414], ["Y", 0.3728, 0.737, 0.4202], ["O", 0.9658, 0.5867, 0.5889], ["O", 0.8594, 0.149, 0.3429], ["O", 0.3421, 0.1157, 0.484], ["O", 0.8469, 0.795, 0.7505], ["Y", 0.9199, 0.4884, 0.4156], ["Y", 0.2759, 0.2832, 0.6002], ["O", 0.1734, 0.1263, 0.6847], ["O", 0.3125, 0.9102, 0.8313], ["O", 0.6699, 0.0658, 0.8713], ["O", 0.6954, 0.3796, 0.1662], ["O", 0.7593, 0.5454, 0.868], ["Y", 0.678, 0.6832, 0.7594], ["O", 0.0628, 0.5649, 0.3044], ["O", 0.4489, 0.4276, 0.9825], ["O", 0.531, 0.6198, 0.4298], ["Y", 0.8225, 0.716, 0.1831], ["Y", 0.4544, 0.2461, 0.3494], ["O", 0.4183, 0.416, 0.233], ["O", 0.2024, 0.4174, 0.7372], ["O", 0.0267, 0.7448, 0.9285], ["O", 0.6086, 0.8313, 0.6128], ["O", 0.2224, 0.8743, 0.3709], ["O", 0.872, 0.8011, 0.499], ["O", 0.5841, 0.8237, 0.8454], ["Y", 0.2053, 0.9698, 0.5412], ["O", 0.4813, 0.9413, 0.1013], ["Y", 0.72, 0.9699, 0.7129], ["Ti", 0.6116, 0.961, 0.2609], ["O", 0.5841, 0.115, 0.3838], ["Y", 0.6425, 0.4531, 0.0021], ["O", 0.412, 0.1726, 0.9076], ["Y", 0.3781, 0.5716, 0.1101], ["O", 0.4015, 0.1566, 0.1774], ["O", 0.2215, 0.8349, 0.1243], ["O", 0.3848, 0.3764, 0.476], ["Y", 0.83, 0.1837, 0.9037], ["O", 0.9862, 0.5333, 0.8233], ["O", 0.9374, 0.2891, 0.781], ["Y", 0.2173, 0.7887, 0.9395], ["O", 0.3943, 0.6981, 0.9721], ["O", 0.7992, 0.7562, 0.9869], ["O", 0.918, 0.5707, 0.0743], ["O", 0.1726, 0.2176, 0.9728], ["Y", 0.4223, 0.785, 0.74], ["O", 0.4313, 0.3547, 0.7088], ["O", 0.186, 0.3344, 0.232], ["Ti", 0.9423, 0.748, 0.6243], ["O", 0.2657, 0.6054, 0.5096], ["O", 0.7757, 0.5983, 0.3337], ["Y", 0.8094, 0.23, 0.1835], ["O", 0.9014, 0.0673, 0.0474], ["O", 0.5023, 0.5976, 0.7295], ["O", 0.6766, 0.3393, 0.6687], ["Y", 0.2511, 0.0825, 0.8534], ["O", 0.206, 0.47, 0.0159], ["O", 0.5756, 0.6039, 0.1191], ["Y", 0.5587, 0.2289, 0.7779], ["O", 0.948, 0.8329, 0.2547]]}, "structure_after_r2scan": {"lattice_angstrom": [[11.347, -0.219, 0.366], [-0.219, 11.237, -0.104], [0.366, -0.104, 11.625]], "sites_fractional": [["Ti", 0.0489, 0.1145, 0.0601], ["O", 0.952, 0.2803, 0.0504], ["Y", 0.0415, 0.4513, 0.1623], ["Y", 0.5697, 0.7893, 0.0183], ["Y", 0.9771, 0.1511, 0.6418], ["O", 0.6613, 0.1001, 0.1661], ["O", 0.0921, 0.811, 0.625], ["Y", 0.3657, 0.5019, 0.8323], ["O", 0.9201, 0.367, 0.2902], ["O", 0.4735, 0.9056, 0.3264], ["O", 0.8948, 0.0412, 0.7882], ["Y", 0.046, 0.2336, 0.3611], ["O", 0.0554, 0.0679, 0.4736], ["O", 0.1091, 0.9853, 0.9619], ["O", 0.6774, 0.851, 0.1649], ["Y", 0.5097, 0.9915, 0.5121], ["Y", 0.5386, 0.1066, 0.0288], ["Y", 0.9315, 0.9031, 0.9089], ["Ti", 0.9108, 0.6274, 0.9269], ["Y", 0.1188, 0.7517, 0.2755], ["O", 0.2697, 0.6664, 0.7857], ["Y", 0.0799, 0.3712, 0.8897], ["O", 0.0913, 0.1014, 0.2016], ["O", 0.7335, 0.5793, 0.5823], ["Y", 0.2591, 0.4612, 0.3753], ["O", 0.1502, 0.3316, 0.4879], ["O", 0.5907, 0.1001, 0.6426], ["O", 0.898, 0.3221, 0.5386], ["Y", 0.7281, 0.2117, 0.5029], ["Y", 0.6898, 0.7314, 0.4653], ["O", 0.8237, 0.0568, 0.5699], ["Y", 0.5966, 0.5029, 0.2853], ["Y", 0.1492, 0.5875, 0.6707], ["Y", 0.5491, 0.4591, 0.5751], ["O", 0.7072, 0.9104, 0.38], ["Y", 0.3115, 0.2991, 0.0888], ["O", 0.2932, 0.637, 0.2778], ["Y", 0.3248, 0.9633, 0.2163], ["Y", 0.8513, 0.4332, 0.6975], ["O", 0.3641, 0.8646, 0.5746], ["Y", 0.8999, 0.9701, 0.3936], ["O", 0.6343, 0.3624, 0.4126], ["O", 0.6641, 0.2835, 0.9327], ["Y", 0.3676, 0.7336, 0.4255], ["O", 0.9695, 0.5846, 0.5938], ["O", 0.8556, 0.1467, 0.3445], ["O", 0.3544, 0.1159, 0.486], ["O", 0.8473, 0.7968, 0.7349], ["Y", 0.891, 0.5062, 0.4215], ["Y", 0.2818, 0.2804, 0.603], ["O", 0.1751, 0.1202, 0.6882], ["O", 0.3263, 0.9133, 0.8373], ["O", 0.6589, 0.0662, 0.8735], ["O", 0.6874, 0.3849, 0.1603], ["O", 0.7618, 0.5443, 0.8608], ["Y", 0.6847, 0.6729, 0.7507], ["O", 0.0457, 0.5716, 0.3138], ["O", 0.4457, 0.4306, 0.9859], ["O", 0.5276, 0.6226, 0.4338], ["Y", 0.8202, 0.7282, 0.1742], ["Y", 0.4638, 0.2388, 0.3491], ["O", 0.4146, 0.415, 0.2341], ["O", 0.2053, 0.4143, 0.7461], ["O", 0.0339, 0.7412, 0.9094], ["O", 0.6047, 0.8345, 0.6083], ["O", 0.2269, 0.8733, 0.3739], ["O", 0.8858, 0.7901, 0.483], ["O", 0.5968, 0.8193, 0.8348], ["Y", 0.2064, 0.9728, 0.5412], ["O", 0.4687, 0.9367, 0.0852], ["Y", 0.7143, 0.9677, 0.717], ["Ti", 0.6225, 0.9673, 0.2632], ["O", 0.5957, 0.1141, 0.3869], ["Y", 0.6397, 0.4571, 0.0031], ["O", 0.4064, 0.1785, 0.9202], ["Y", 0.3739, 0.5767, 0.1128], ["O", 0.3914, 0.1549, 0.1846], ["O", 0.2231, 0.8204, 0.1291], ["O", 0.3972, 0.3752, 0.4733], ["Y", 0.8236, 0.1775, 0.912], ["O", 0.9918, 0.5243, 0.8208], ["O", 0.9354, 0.2856, 0.7865], ["Y", 0.223, 0.7881, 0.944], ["O", 0.3997, 0.6911, 0.9665], ["O", 0.8058, 0.754, 0.9779], ["O", 0.92, 0.5732, 0.0704], ["O", 0.166, 0.2164, 0.9773], ["Y", 0.4299, 0.7863, 0.7348], ["O", 0.4332, 0.3508, 0.7092], ["O", 0.1732, 0.3434, 0.2377], ["Ti", 0.9475, 0.749, 0.6121], ["O", 0.2597, 0.5988, 0.5172], ["O", 0.7653, 0.6107, 0.3209], ["Y", 0.8005, 0.2416, 0.1966], ["O", 0.8953, 0.0533, 0.0368], ["O", 0.5072, 0.5953, 0.724], ["O", 0.6795, 0.3407, 0.6636], ["Y", 0.2514, 0.0824, 0.8546], ["O", 0.2018, 0.4713, 0.0214], ["O", 0.5731, 0.613, 0.1202], ["Y", 0.5581, 0.2319, 0.7812], ["O", 0.9522, 0.8365, 0.248]]}, "run_times": ["r²SCAN and HSE06 on the channel's crystal in our DFT code (4 atoms): 11 s on 16 vCPUs (Intel Xeon).", "melt, quench and vibrations of the glass with PET-MAD, 6 runs (102 atoms): 833 to 969 s each on 4 vCPUs (Intel Xeon).", "r²SCAN relaxation of the glass in our DFT code, 6 runs (102 atoms): 126 to 508 s each on 16 vCPUs (AMD EPYC, Intel Xeon).", "levels of the glass in our DFT code, once with HSE06 and twice with dielectric-dependent PBE0, 6 runs (102 atoms): 222 to 388 s each on 16 vCPUs (AMD EPYC, Intel Xeon).", "melt and quench of the insulator on the channel with PET-MAD, 10 runs (279 atoms): 524 to 1,206 s each on 16 vCPUs (AMD EPYC, Intel Xeon).", "r²SCAN relaxation of the stack in our DFT code, 10 runs (369 atoms): 256 to 1,077 s each on 16 vCPUs (AMD EPYC, Intel Xeon)."]}